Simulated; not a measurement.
{"formula": "Gd3AlO", "space_group": "Pm-3m", "property": "Mössbauer parameters", "of": {"nucleus": "155Gd"}, "method": {"name": "r²SCAN", "program": "dft", "known_error": "In our tests its isomer shifts missed 17 measured ones by 0.02 mm/s on average, of a range of 0.7."}, "notes": ["The parameters are for atoms at rest. Velocities are for the γ ray of 86.5 keV. The coupling is eQVzz, for the ground level's tabulated quadrupole moment Q of +1270 mb (Stone, IAEA, INDC(NDS)-0833, 2021).", "The isomer shift is against a source in SmPd₃, from the density at the nucleus by a straight line that is fitted to the measured shifts of 17 sites. Thirteen of those sites are in closely related silicides, and none is in an oxide. In our tests on three metals, Vzz was 0.4 to 1.6 times the measured one.", "Spin–orbit coupling is left out, which can move the gradients at and beside Gd. In our tests it moved some heavy elements' by next to nothing, and Bi's in Bi₂Se₃ by over half.", "The gradients are those of the magnetic state, whose order, uneven filling of the orbitals or slight distortion can give a site a gradient or an asymmetry that the structure's symmetry forbids.", "The remaining notes are on the crystal's structure and ground state.", "r²SCAN can choose the wrong magnetic order in a metal."], "caution": "The crystal's structure or ground state is in some doubt; see the notes after the results.", "structure": {"cell": {"a": 4.781}, "sites": [["Gd", "3c", 0, 0.5, 0.5], ["Al", "1a", 0, 0, 0], ["O", "1b", 0.5, 0.5, 0.5]], "relaxed_in": "r²SCAN", "starting_structure": "a calculated one, made by putting other elements into a structure from the Materials Project or the Crystallography Open Database and relaxing it with the learned potential PET-OMat"}, "values": {"sites": {"Gd": {"isomer_shift_mm_per_s": 0.41, "quadrupole_coupling_mm_per_s": -4.71, "Vzz_1e21_V_per_m2": -10.7, "asymmetry": 0.14, "Vzz_axis": "along ⟨100⟩ (towards a neighbouring O)"}}}, "ground_state": {"method": "r²SCAN", "program": "dft", "energy_above_hull_meV_per_atom": 20, "magnetic_order": "antiferromagnetic"}, "notes_on_the_results": {"notes": ["No hyperfine field is given, since in our tests at Eu and Gd its contact part was 3 to 8 times the whole measured field.", "The remaining notes are on the crystal's structure and ground state.", "In its magnetic order, a distortion strains the crystal by up to 0.9%, which is averaged out in the structure that is given."]}, "run_times": {"this_property": ["r²SCAN single point with electric field gradients, 2 runs (10 atoms, spin-polarised): 44 s (12×12×12 k-mesh) and 44 s (1,024 k-points) on 16 vCPUs (AMD EPYC)."]}}